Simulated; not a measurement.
{"property": "energy of a planar fault in a random alloy", "host": "GaAs", "host_structure": "zinc-blende", "alloy": "GaAs(1−x)P(x) at x = 0.75", "fault": "intrinsic stacking fault on (1 1 1)", "series": ["The intrinsic stacking fault on (1 1 1) in zinc-blende GaAs(1−x)P(x)"], "definition": "The energy is the excess over the same cell before it slips, for each unit of area. It's the mean over six planes, each slipped in turn in its three directions, with no atoms changing places, and so with no segregation. The alloy is taken as random, in the host's structure, and needn't be stable so.", "method": "r²SCAN, with plane waves and PAW, in a leaning periodic cell of 144 atoms with no vacuum, and one fault in its 19 Å. The cell is a special quasirandom one of our own making, with as many guests in each plane, annealed so that their pairs, and the changes in those on slipping, are near a random alloy's. Its volume and atoms were relaxed. After each slip the atoms and the cell's height relaxed again. The plane waves faded out smoothly about a cutoff of 390 eV, with Gaussian smearing of 0.02 eV, and energies are taken to zero width. It was relaxed on 2×2×1 k-points, and its energy is on 3×3×1. The DFT code's search for lower electronic states ran on each final structure, and included magnetic ones. HSE06 and PBEsol repeated every slip as single points on r²SCAN's structures, at 300 and 300 eV. The structures were scaled by 0.999 for PBEsol, which brings the pure host to that functional's own volume. HSE06 took the coarser mesh, and its energies add r²SCAN's change from that to the finer one. There is no spin–orbit coupling, and no vibration or temperature. r²SCAN took 3 such cells, from different seeds, and the energy is their mean. The other methods took the first alone, and add r²SCAN's change from that to the mean. The details below are the first's.", "known_errors": "The changes from the pure host missed their check against six measured alloys, of Cu, Ag, Ni and Ge. All fell, as measured, but five fell too far, and the median error was 91% (19 mJ/m²). In Cu that can take the energy below zero, where the measured ones stay positive. The one semiconductor was GeSi, whose measured change is within its own error. Real alloys needn't be random. Denser k-meshes moved three metallic alloys' energies by about 2 mJ/m² or less, which is up to a third of a small one. Six pure metals in this short cell were within 3 mJ/m² of their own records, which is 16% for Ag. Dilute cells from different seeds can be alike, and then understate the error.", "fault_energy_mJ_per_m2": {"r2SCAN": 46.3, "HSE06": 38.7, "PBEsol": 39.0}, "agreement": "The methods agree on the sign. They span 7.6, or 18% of their mean size.", "by_cell_r2SCAN_mJ_per_m2": [46.4, 46.4, 46.1], "by_slip_mJ_per_m2": {"r2SCAN": [45.5, 48.6, 46.9, 45.3, 46.2, 47.2, 47.2, 46.4, 44.5, 46.3, 47.8, 45.9, 47.0, 45.2, 46.9, 46.5, 46.6, 45.6], "HSE06": [37.9, 41.0, 39.3, 37.7, 38.6, 39.6, 39.6, 38.8, 37.0, 38.7, 40.2, 38.3, 39.4, 37.5, 39.3, 38.9, 39.0, 38.0], "PBEsol": [38.1, 41.3, 39.6, 38.0, 39.0, 39.8, 40.0, 39.1, 37.2, 39.0, 40.5, 38.6, 39.7, 37.8, 39.5, 39.2, 39.3, 38.3]}, "standard_deviation_of_single_slips_r2SCAN_mJ_per_m2": 1.0, "at_the_fault_r2SCAN": {"on_the_coarser_mesh_mJ_per_m2": 46.4, "expansion_along_the_normal_ang": 0.033, "bonds_across_a_plane": {"As–Ga": {"count": 9.0, "mean_ang": 2.438}, "Ga–P": {"count": 27.0, "mean_ang": 2.37}}}, "before_the_slip_r2SCAN": {"a_ang": 5.506, "a_over_the_host's": 0.9714, "bonds_in_the_cell": {"As–Ga": {"count": 72.0, "mean_ang": 2.434}, "Ga–P": {"count": 216.0, "mean_ang": 2.368}}, "mean_bader_charges_e": {"Ga": 0.89, "As": -0.79, "P": -0.92}, "cell_ang": [[11.679, -6.743, 0.0], [0.0, 13.486, 0.0], [0.0, 0.0, 19.072]], "atoms_ang": ["Ga 1.896 1.163 0.361", "Ga 3.894 4.476 0.338", "Ga 5.895 1.163 0.334", "Ga 7.796 4.504 0.406", "Ga 9.758 1.138 0.389", "Ga -0.055 11.268 0.419", "Ga 1.939 7.796 0.418", "Ga 3.880 -2.261 0.472", "Ga 5.834 7.799 0.426", "Ga 7.841 -2.223 0.396", "Ga 9.721 -5.605 0.401", "Ga 0.007 4.499 0.405", "As 1.920 1.115 2.796", "As 3.893 4.522 2.782", "As 5.866 1.125 2.762", "P 7.818 4.525 2.777", "P 9.761 1.133 2.753", "P -0.015 11.232 2.795", "P 1.934 7.863 2.790", "P 3.877 -2.291 2.818", "P 5.842 7.863 2.794", "P 7.802 -2.268 2.761", "P 9.722 -5.619 2.776", "P -0.015 4.506 2.775", "Ga 3.893 2.252 3.639", "Ga 5.896 5.644 3.607", "Ga 7.856 2.289 3.534", "Ga 9.748 5.634 3.586", "Ga 0.003 8.992 3.572", "Ga 1.935 -1.184 3.609", "Ga 3.886 8.955 3.579", "Ga 5.843 -1.187 3.521", "Ga 7.787 -4.508 3.553", "Ga 9.726 -1.108 3.508", "Ga -0.061 2.279 3.596", "Ga 1.890 5.647 3.606", "P 3.863 2.268 5.998", "P 5.841 5.632 5.977", "As 7.803 2.292 5.961", "P 9.741 5.636 5.961", "P 0.026 9.006 5.955", "P 1.926 -1.132 5.978", "P 3.879 8.968 5.948", "As 5.803 -1.145 5.947", "P 7.788 -4.541 5.928", "As 9.770 -1.130 5.939", "P -0.004 2.235 5.960", "P 1.955 5.623 5.973", "Ga -0.005 -0.001 6.751", "Ga 1.913 3.384 6.758", "Ga 3.828 0.033 6.777", "Ga 5.792 3.404 6.775", "Ga 7.784 -0.004 6.741", "Ga 9.802 3.416 6.778", "Ga 0.064 6.780 6.780", "Ga 1.958 10.114 6.754", "Ga 3.895 6.746 6.744", "Ga 5.844 -3.452 6.713", "Ga 7.791 6.723 6.765", "Ga 9.723 -3.434 6.721", "P 0.005 -0.016 9.128", "P 1.944 3.374 9.131", "P 3.854 0.029 9.144", "P 5.826 3.387 9.139", "As 7.782 0.029 9.158", "P 9.755 3.402 9.143", "P 0.043 6.764 9.147", "P 1.931 10.108 9.126", "P 3.885 6.740 9.117", "As 5.825 -3.405 9.145", "P 7.791 6.711 9.143", "As 9.755 -3.392 9.152", "Ga 1.914 1.136 9.930", "Ga 3.882 4.508 9.873", "Ga 5.779 1.164 9.950", "Ga 7.781 4.477 9.926", "Ga 9.798 1.168 9.902", "Ga 0.015 11.241 9.931", "Ga 1.970 7.879 9.943", "Ga 3.835 -2.217 9.893", "Ga 5.835 7.783 9.953", "Ga 7.789 -2.248 9.995", "Ga 9.743 -5.692 9.948", "Ga 0.054 4.531 9.957", "P 1.916 1.127 12.302", "As 3.888 4.513 12.308", "P 5.833 1.132 12.317", "P 7.786 4.499 12.304", "As 9.741 1.128 12.333", "P -0.001 11.246 12.303", "P 1.948 7.870 12.319", "As 3.884 -2.243 12.327", "P 5.852 7.843 12.316", "P 7.800 -2.260 12.346", "P 9.745 -5.635 12.306", "P 0.002 4.490 12.331", "Ga 3.873 2.204 13.073", "Ga 5.890 5.637 13.141", "Ga 7.743 2.282 13.130", "Ga 9.731 5.609 13.061", "Ga 0.045 9.027 13.135", "Ga 1.887 -1.089 13.122", "Ga 3.903 8.930 13.116", "Ga 5.890 -1.099 13.119", "Ga 7.795 -4.516 13.053", "Ga 9.743 -1.177 13.142", "Ga -0.005 2.249 13.111", "Ga 1.896 5.649 13.143", "As 3.891 2.253 15.499", "P 5.831 5.624 15.512", "P 7.794 2.235 15.503", "As 9.735 5.606 15.499", "P 0.008 8.979 15.500", "P 1.927 -1.127 15.482", "P 3.875 8.977 15.478", "P 5.857 -1.116 15.480", "As 7.790 -4.492 15.490", "P 9.751 -1.119 15.512", "P 0.001 2.260 15.492", "P 1.936 5.643 15.509", "Ga 0.034 0.032 16.317", "Ga 1.900 3.411 16.292", "Ga 3.891 -0.061 16.237", "Ga 5.894 3.396 16.302", "Ga 7.797 -0.009 16.291", "Ga 9.745 3.314 16.310", "Ga 0.007 6.750 16.300", "Ga 1.937 10.112 16.237", "Ga 3.886 6.747 16.297", "Ga 5.786 -3.347 16.242", "Ga 7.741 6.722 16.345", "Ga 9.777 -3.344 16.320", "P -0.028 0.017 18.682", "P 1.927 3.393 18.656", "As 3.891 0.001 18.662", "P 5.867 3.400 18.660", "P 7.827 0.012 18.662", "P 9.721 3.371 18.682", "P -0.005 6.728 18.675", "As 1.920 10.096 18.677", "P 3.890 6.720 18.670", "As 5.849 -3.386 18.680", "P 7.788 6.734 18.705", "P 9.760 -3.367 18.687"]}, "run_times": ["r²SCAN relaxation of the perfect crystal, in the DFT code (2 atoms): 9 s on 8 vCPUs (AMD EPYC).", "r²SCAN relaxation and single point of the perfect alloy, in the DFT code, 3 runs (144 atoms): 397 to 511 s each on 16 vCPUs (AMD EPYC).", "r²SCAN relaxation and single point of the alloy, slipped on one plane, in the DFT code, 54 runs (144 atoms): 320 to 602 s each on 16 vCPUs (AMD EPYC).", "HSE06 single points on r²SCAN's structures, in the DFT code (144 atoms): 206 s on one H100.", "PBEsol search for the perfect crystal's volume, in the DFT code (2 atoms): 3 s on 8 vCPUs (AMD EPYC).", "PBEsol single points on r²SCAN's structures, in the DFT code, 19 runs (144 atoms): 104 to 156 s each on 16 vCPUs (AMD EPYC)."]}